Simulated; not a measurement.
{"formula": "FeNi5Pd6", "space_group": "P2/m", "property": "magnetic ground state among collinear orders", "method": {"name": "r²SCAN", "program": "dft", "known_error": "On metals of V to Ni other than oxides and halides in our tests, it told rightly whether a magnet has a net moment or is an antiferromagnet in 82 of 96, made strong magnets' net moments 14% too large on average, and gave moments to 13 of 22 that have no magnetic order. Its competing phases and elements may have used any of our builds. Put on one zero, their energies agreed within 0.13 meV per atom in nine of ten, but about one magnetic run in fifty ended in another state."}, "notes": ["The moments are spins alone, and a site's is that within a sphere whose radius is about 0.4 of its atom's shortest bond.", "A label such as Ni1 counts that element's sites, in the structure's order.", "Moments that are too large can reverse the polarisation's sign, as they do in iron.", "r²SCAN puts the magnetic metals Cr, Fe and Co too low in energy beside many of their compounds, so one that has been made can seem unstable, most of all where that element is among its competing phases.", "In our tests r²SCAN made most magnetic metals' net moments too large, a few by over half. A weak moment can be several times too large, and even a large one may not be real."], "caution": "Some of these results are doubtful; see the notes after them.", "structure": {"cell": {"a": 4.484, "b": 5.405, "c": 6.474, "beta": 93.2}, "sites": [["Fe", "1a", 0, 0, 0], ["Ni", "1b", 0, 0.5, 0], ["Ni", "2m", 0.3309, 0, 0.6676], ["Ni", "2n", 0.3301, 0.5, 0.6698], ["Pd", "2j", 0.5, 0.2503, 0], ["Pd", "4o", 0.1684, 0.2506, 0.3339]], "relaxed_in": "r²SCAN", "starting_structure": "a calculated one from the Alexandria database"}, "values": {"magnetic_order": "ferromagnetic", "kind_of_order_is_decided_in_this_method": true, "net_moment_μB_per_formula_unit": 9.65, "magnetisation_T": 0.72, "site_moments_μB": {"Fe": 3.44, "Ni1": 0.93, "Ni2": 0.95, "Ni3": 0.96, "Pd1": 0.33, "Pd2": 0.34}, "spin_polarisation_at_fermi_level_percent": -71, "list_of_orders": [{"order": "parallel spins", "energy_meV_per_magnetic_atom": 0}, {"order": "spins opposed in half of the Fe–Fe pairs at 4.48 Å, none at 5.40 Å and none at 6.47 Å", "energy_meV_per_magnetic_atom": 33}, {"order": "spins opposed in none of the Fe–Fe pairs at 4.48 Å, none at 5.40 Å and all at 6.47 Å", "energy_meV_per_magnetic_atom": 41}, {"order": "spins opposed in none of the Fe–Fe pairs at 4.48 Å, all at 5.40 Å and none at 6.47 Å", "energy_meV_per_magnetic_atom": 46}, {"order": "spins opposed in all of the Fe–Fe pairs at 4.48 Å, none at 5.40 Å and all at 6.47 Å", "energy_meV_per_magnetic_atom": 52}]}, "ground_state": {"method": "r²SCAN", "program": "dft", "energy_above_hull_meV_per_atom": 62}, "notes_on_the_results": {"notes": ["By their coarse meshes of k-points, the list's energies can be several meV off.", "The polarisation is averaged over about 0.1 eV, and is negative since it favours the minority spin.", "This is the lowest state found from 11 collinear starts. The list's distances and energies, per Fe or Ni atom, are from rougher runs with fewer k-points, on the structure relaxed from parallel spins. With the two compared states relaxed and with the full k-points, the best other state of short period (spins opposed in none of the pairs at 4.48 Å, none at 5.40 Å and all at 6.47 Å) lies 38 meV per Fe or Ni atom higher. An order that turns over less often, as with two layers up and two down, or unevenly, as with one spin in four, lies closer to parallel spins, at +33 meV per Fe or Ni atom in the rougher runs, but isn't counted as the best other state. The list leaves out further states, from +62 up.", "By our own fit to the orders' energies, the couplings compete. So a non-collinear order, which this search leaves out, is likely to be lower."]}}